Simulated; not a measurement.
{"film": "amorphous In–Ga–Zn oxide (In:Ga:Zn = 1:2:1)", "atoms_in_a_cell": {"In": 18, "Ga": 36, "Zn": 18, "O": 99}, "method": "Plane-wave PAW calculations in our DFT code, on periodic amorphous cells of about 72 metal atoms, which a learned potential quenched and r²SCAN relaxed. The other methods are single points there, and the nuclei are at rest. DD-PBE0 has 1/ε∞ of exact exchange, and HISS is a double range-separated hybrid. DD-RSH-CAM has Thomas and Fermi's range here, counting the d shells, which isn't fitted to ε(q) as the published method's is. In the gaps that share is 0.287 and that range 1.29 Å⁻¹, while for ε∞ DD-PBE0's share is 1.11 over r²SCAN's ε∞ of the cell. The structures are from the one k-point (¼, ¼, ¼), and the levels and masses from a 2×2×2 mesh that includes Γ. Permittivities are by perturbation theory, with the field on a shifted 2×2×2 mesh. The middle of the smooth cutoff is at 540 eV, or 510 in the hybrids and 570 in TASK, and the ageing's trials were at 330.", "film's_making": "The film is modelled by 8 cubic, periodic and stoichiometric cells of 171 atoms, with no surface and no hydrogen of their own. A learned potential cooled each from a melt, at 10 K/ps from 1,900 to 700 K, at no pressure. r²SCAN relaxed the cells to zero pressure, though a cube keeps a shear stress of about 1 GPa, and aged them: it put a vacancy (neutral, and +2) or a proton at each O, or a hydride beside each metal atom, relaxed, undid that and relaxed again, and kept any form that was over 0.04 eV lower with no O–O or metal–metal bond. A wider search can still find lower ones. A sputtered or ALD film isn't made so, and its structure may differ.", "definitions": "The gap is from the highest filled level to the lowest empty one. The former is a localised tail state, so it isn't a Tauc gap. An edge's zero is the electrostatic potential within 0.5 Å of the O nuclei, less the free atom's, as a mean. It depends on the PAW datasets, so only changes between films in one method mean anything. Those aren't band offsets, since the zero moves with O's neighbours, as a core level does. The mass is the mean of three at the conduction band's minimum, with no carriers. The ions' part is harmonic and at fixed strain, and one soft mode can raise it greatly, so a film's is its cells' median. A metal atom is bonded to each O within 2.65 Å for In, 2.4 for Ga and 2.5 for Zn. The number of atoms that a state is spread over is the inverse of the sum of their shares' squares. Bragg strength is the mean of the three largest |⟨exp(ik·r)⟩|², and crystal-like atoms are counted by Steinhardt's q₆, each for the more ordered of the cations and the anions. A cell that passed 0.35 or 25% was dropped.", "known_errors": "In one cell of InGaZnO₄, Γ alone gave gaps within 0.05 eV (1.1%) of this mesh's in r²SCAN, TASK, HSE06, PBE0, DD-RSH-CAM and G₀W₀, and finer meshes raised r²SCAN's ε∞ by 0.4%. G₀W₀'s gap there, at Γ, was 21% wider from HSE06 than from r²SCAN. Before any ageing, eight cells of InGaZnO₄ that were three times as large had mean gaps at Γ 11 ± 4% narrower in r²SCAN and 7 ± 2% in HSE06 than eight of this size (with standard errors). So the gap isn't converged in size, probably since a larger cell holds a deeper tail state. In r²SCAN those cells were 1.3 ± 0.8% denser, and their mean bonds 0.1 to 0.2% longer. For ten cells drawn at random across the films, r²SCAN in VASP (at 600 eV, with its own PAW datasets) gave gaps at Γ 1.2 to 2.7% narrower than our DFT code's, and pressures of 0.8 to 1.1 GPa, which our DFT code's stiffnesses turn into 0.8 to 1.2% more volume. With harder datasets, at 750 eV and Γ alone, one of them had −0.6 GPa.", "lab_check": "Against measured films, r²SCAN's densities of InGaZnO₄, In₂O₃ and Ga₂O₃ were 2.3% off and the peaks of six bond lengths 0.9% (root mean squares), within our bars of 5 and 2%. Ten measured gaps, of eight compositions from In:Ga:Zn 1:0:1 to Ga₂O₃, were compared with the nearest of ours. On average HSE06's were 21% too narrow, which misses our bar of 15%, r²SCAN's 56%, TASK's 25% and those of G₀W₀ on r²SCAN 6%, while HISS's were 8% too wide, DD-PBE0's 9% and DD-RSH-CAM's 34%. A measured gap is an extrapolated onset, which leaves out the tail states that set these. HSE06's changes with composition were off by 18% of the measured changes (0.14 eV), within our bar of 50%. With no bar set, for InGaZnO₄ and Ga₂O₃ the root of DD-PBE0's ε∞ was 3 to 5% under the refractive index at 620 to 980 nm, and that ε∞ with the ions' part was 1 and 10% over the static permittivity. The masses and edges weren't checked.", "cell": 5, "structure_in_r²SCAN": {"cube's_side_Å": 13.0268, "positions_Å": ["In 9.200 6.045 11.586", "In 12.490 5.396 11.691", "In 1.405 0.209 5.326", "In 1.440 12.550 8.999", "In 3.451 10.364 4.540", "In 9.631 2.925 10.778", "In 6.387 2.326 2.626", "In 3.414 0.509 2.448", "In 0.149 10.452 6.640", "In 5.860 9.881 6.613", "In 11.440 10.656 9.977", "In 2.233 6.777 10.213", "In 11.828 5.240 3.636", "In 0.947 11.049 2.983", "In 7.542 4.981 8.994", "In 9.556 10.139 6.342", "In 6.230 10.171 12.607", "In 6.505 1.690 9.745", "Ga 8.191 12.361 7.906", "Ga 11.179 12.953 6.370", "Ga 6.034 12.543 4.440", "Ga 3.764 3.993 2.382", "Ga 4.863 5.647 11.120", "Ga 10.393 8.096 0.378", "Ga 1.404 2.839 0.317", "Ga 9.146 5.629 2.025", "Ga 0.729 6.999 5.433", "Ga 2.752 7.822 3.168", "Ga 10.597 10.705 3.627", "Ga 2.156 2.147 7.500", "Ga 7.087 4.186 12.806", "Ga 3.399 8.213 0.033", "Ga 8.399 8.691 2.669", "Ga 0.059 0.471 1.267", "Ga 0.814 5.030 8.008", "Ga 8.403 9.244 10.980", "Ga 4.355 2.734 12.631", "Ga 8.577 12.558 11.283", "Ga 7.141 1.629 5.846", "Ga 9.206 0.450 3.671", "Ga 11.305 3.161 0.960", "Ga 1.457 5.937 1.149", "Ga 8.622 4.601 5.394", "Ga 6.462 5.895 3.288", "Ga 4.447 0.483 7.470", "Ga 8.623 1.618 0.713", "Ga 9.939 7.857 8.596", "Ga 11.840 0.383 11.139", "Ga 12.304 2.162 8.643", "Ga 6.115 6.449 6.514", "Ga 3.308 9.892 8.175", "Ga 4.191 12.961 10.967", "Ga 12.018 10.361 0.659", "Ga 0.429 8.446 12.118", "Zn 2.123 3.624 10.238", "Zn 1.400 11.206 12.068", "Zn 13.025 8.059 8.421", "Zn 9.344 2.295 7.484", "Zn 1.355 3.734 4.906", "Zn 10.854 6.919 6.114", "Zn 3.252 7.368 7.282", "Zn 11.772 3.502 6.126", "Zn 10.765 5.059 8.833", "Zn 8.807 11.282 1.024", "Zn 5.624 7.973 9.355", "Zn 5.677 9.029 2.361", "Zn 4.234 2.349 5.157", "Zn 6.032 11.033 9.736", "Zn 12.079 1.551 3.757", "Zn 4.304 4.167 8.270", "Zn 12.688 8.127 2.705", "Zn 3.797 5.506 5.153", "O 10.959 6.505 12.642", "O 5.612 0.348 6.096", "O 1.046 2.192 6.046", "O 2.631 0.175 7.344", "O 9.887 2.696 12.920", "O 4.885 9.086 0.587", "O 4.408 5.759 7.048", "O 5.542 6.272 4.788", "O 7.970 4.322 11.173", "O 11.862 9.713 8.177", "O 2.932 7.068 1.494", "O 9.745 9.311 9.746", "O 10.230 9.973 0.637", "O 1.046 6.543 12.503", "O 9.229 9.520 4.099", "O 9.718 12.014 2.692", "O 4.245 8.752 3.539", "O 5.066 1.448 11.583", "O 8.483 12.970 0.119", "O 10.393 12.216 11.087", "O 1.026 1.672 8.986", "O 6.274 8.020 7.423", "O 12.668 12.340 9.881", "O 3.705 9.196 6.429", "O 0.242 6.209 2.452", "O 1.660 10.589 8.302", "O 8.223 1.378 10.811", "O 3.186 3.918 4.180", "O 0.606 5.229 6.056", "O 11.324 1.861 10.143", "O 7.771 0.134 4.798", "O 0.370 11.639 0.906", "O 6.076 2.676 4.673", "O 9.268 3.717 8.738", "O 2.607 2.867 11.954", "O 5.519 4.568 2.421", "O 5.497 10.848 4.773", "O 6.587 9.227 10.513", "O 6.942 7.558 2.726", "O 10.616 4.515 2.102", "O 5.210 11.545 11.458", "O 8.180 5.184 3.627", "O 8.604 2.815 5.745", "O 11.197 1.728 7.185", "O 2.395 6.758 4.635", "O 2.453 12.385 10.905", "O 4.290 2.382 1.494", "O 4.867 10.910 8.201", "O 4.043 2.357 7.129", "O 5.544 0.343 2.878", "O 7.595 5.392 6.769", "O 2.250 3.865 8.162", "O 9.953 12.077 7.459", "O 12.605 10.230 11.781", "O 8.816 8.002 12.249", "O 6.191 6.268 10.047", "O 0.754 5.003 10.089", "O 1.623 6.696 8.152", "O 12.383 8.483 0.675", "O 12.834 0.960 12.509", "O 11.721 1.639 1.876", "O 7.015 2.576 0.609", "O 12.946 12.580 6.785", "O 8.993 6.528 9.475", "O 7.704 1.132 7.668", "O 2.275 4.284 1.345", "O 10.783 4.701 10.760", "O 6.049 3.508 8.921", "O 9.523 8.161 6.823", "O 9.704 7.439 2.053", "O 12.854 3.829 0.153", "O 3.669 8.287 9.077", "O 7.380 9.967 1.667", "O 12.514 3.388 4.278", "O 3.579 4.998 10.015", "O 1.581 11.113 5.122", "O 1.360 8.978 3.213", "O 2.997 11.522 2.720", "O 7.657 12.088 9.633", "O 4.912 0.418 9.233", "O 0.584 8.438 6.499", "O 2.033 9.332 12.543", "O 3.120 0.982 4.425", "O 11.425 6.763 8.097", "O 12.058 7.144 4.555", "O 0.310 0.048 3.387", "O 7.672 10.848 6.935", "O 0.420 7.891 10.360", "O 8.521 1.748 2.569", "O 3.794 7.066 11.686", "O 11.227 10.974 5.372", "O 10.449 5.032 5.488", "O 8.116 10.785 11.986", "O 5.269 4.374 12.415", "O 10.652 0.742 4.773", "O 1.721 1.352 1.360", "O 8.106 5.476 0.556", "O 12.046 10.122 2.697", "O 12.269 3.949 8.012"], "greatest_shear_stress_from_being_held_cubic_GPa": 1.4}, "network_in_r²SCAN": {"percent_of_atoms_by_their_number_of_bonds": {"In": {"5": 56, "6": 39, "7": 6}, "Ga": {"4": 75, "5": 25}, "Zn": {"4": 72, "5": 28}, "O": {"2": 1, "3": 66, "4": 33}}, "bonds'_quartiles_Å": {"In–O": [2.099, 2.153, 2.232], "Ga–O": [1.834, 1.863, 1.91], "Zn–O": [1.96, 2.0, 2.059]}, "percent_of_linked_polyhedra_that_share": {"a corner": 81, "an edge": 19, "a face": 0}, "radius_of_a_cell's_widest_void_to_the_nuclei_Å": 2.6, "Bragg_strength": 0.14, "percent_of_crystal-like_atoms": 5, "mean_Bader_charges_e": {"In": 1.96, "Ga": 1.95, "Zn": 1.33, "O": -1.31}}, "edge_states_in_HSE06": {"highest_filled": {"atoms_that_it_is_spread_over": 8, "percent_on": {"In": 2, "Ga": 2, "Zn": 13, "O": 83}}, "lowest_empty": {"atoms_that_it_is_spread_over": 152, "percent_on": {"In": 17, "Ga": 20, "Zn": 11, "O": 52}}}, "warnings_on_these_values": ["permittivities: soft_polar_mode"], "values": {"gap, in eV": {"r²SCAN": 1.58, "TASK": 2.62, "HSE06": 2.73, "HISS": 3.62, "DD-PBE0": 3.8, "DD-RSH-CAM": 4.6, "G₀W₀ on r²SCAN": 3.32}, "valence edge against a reference at the O atoms, in eV": {"r²SCAN": -10.09, "TASK": -10.57, "HSE06": -10.93, "HISS": -11.91, "DD-PBE0": -11.61, "DD-RSH-CAM": -12.42}, "conduction edge against a reference at the O atoms, in eV": {"r²SCAN": -8.51, "TASK": -7.95, "HSE06": -8.19, "HISS": -8.28, "DD-PBE0": -7.81, "DD-RSH-CAM": -7.82}, "electron's effective mass, in m₀": {"r²SCAN": 0.261, "TASK": 0.317, "HSE06": 0.283}, "optical permittivity ε∞": {"r²SCAN": 3.76, "DD-PBE0": 3.38}, "ions' part of the static permittivity": {"r²SCAN": 8.0}, "density, in g/cm³": {"r²SCAN": 5.51}, "mean In–O bond, in Å": {"r²SCAN": 2.175}, "mean Ga–O bond, in Å": {"r²SCAN": 1.879}, "mean Zn–O bond, in Å": {"r²SCAN": 2.016}, "mean number of bonds of In": {"r²SCAN": 5.5}, "mean number of bonds of Ga": {"r²SCAN": 4.25}, "mean number of bonds of Zn": {"r²SCAN": 4.28}, "mean number of bonds of O": {"r²SCAN": 3.32}}, "ageing_in_r²SCAN": {"trials": 428, "of_which_lowered_the_cell": 7, "lower_forms_taken": 3, "each_cell's_fall_in_energy_eV": [0.53], "like_trials_afterwards_at_random_sites": 24, "falls_of_over_0.04_eV_in_those": []}, "note_on_the_runs": "A run of the ageing, or of its test, holds dozens to hundreds of relaxations, of which only the longest gives the steps and atoms below. A figure in a warning there is one run's.", "run_times": ["anneals by molecular dynamics, and relaxations with a learned potential, and not DFT, 7 runs (171 atoms): 134 to 1,201 s each on one shared H100.", "r²SCAN relaxation of the atoms and the volume, in our DFT code, 2 runs (171 atoms): 12 to 13 s each on one H200.", "r²SCAN relaxations that age the cell, in our DFT code, 2 runs (172 atoms): 586 to 1,213 s each on one H200.", "permittivities by perturbation theory, in r²SCAN and then DD-PBE0, in our DFT code (171 atoms): 189 s on one H200.", "single points in r²SCAN, TASK, HSE06, HISS, DD-PBE0, DD-RSH-CAM, with the search for lower states, in our DFT code (171 atoms): 221 s on one H200.", "G₀W₀ on r²SCAN, in our DFT code (171 atoms): 39 s on one H200.", "effective masses by perturbation theory, in r²SCAN, TASK and HSE06, in our DFT code (171 atoms): 23 s on one H200.", "r²SCAN relaxations that test the cell's ageing, in our DFT code (170 atoms): 87 s on one H200."]}